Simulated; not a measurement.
{"formula": "Zr3Pd4Zn2", "space_group": "C2/m", "property": "orbital make-up of the electronic states", "method": {"name": "r²SCAN, with Löwdin's projections of the states", "program": "our DFT code", "known_error": "In our tests on 61 crystals, our DFT code and VASP agreed within 0.05 eV on a centre and 1 point on a share nine times in ten, but another choice of orbitals often changes a share by 10 to 60% of itself, and typically moves a centre by 0.1 eV, or by 0.3 for an early metal's d and 0.7 for a metal's p."}, "notes": ["Our DFT code projects the states on free atoms' orbitals, made orthogonal by Löwdin's method, and our own script averages over energy, so counts and shares are approximate.", "A shell's centre is the mean energy of the middle 80% of its filled states, over all its element's atoms, and its marks are the means around their 10% and 90% points. Its count includes its share of the bonds, so a formally empty shell has one too.", "In our tests against measurement (in arXiv:1505.05245 and arXiv:2007.11150), r²SCAN put the d states of Zn and Cd 1.6 to 3.2 eV too high.", "Energies are from the Fermi level, and states are counted down to −12 eV, or −17 for Zr 4d and Zn 3d. A shell may have gaps between its marks, so its centre is a mean and needn't be a level. Weight in a distant band can pull a mark far out, and the centre too.", "Densities of states are of both spins, and are converged to about 5%, except beside narrow peaks and in dips. Those at the Fermi level are averaged over about 0.1 eV, so beside a steep edge they take in its tail.", "The rest of the states lies in shells that aren't named, such as most elements' outer s, or in no orbital, as between the atoms. Most metals' empty p shells aren't projected on, so their neighbours' counts and shares take in part of that weight."], "values": {"filled_shells": {"Zr 4d": {"electrons_per_atom": 3.0, "centre_eV": -2.48, "lower_mark_eV": -5.1, "upper_mark_eV": -0.3}, "Pd 4d": {"electrons_per_atom": 9.2, "centre_eV": -3.73, "lower_mark_eV": -4.9, "upper_mark_eV": -2.4}, "Zn 3d": {"electrons_per_atom": 9.9, "centre_eV": -7.51, "lower_mark_eV": -7.7, "upper_mark_eV": -7.1}}, "states_at_the_fermi_level_per_eV_per_atom": 0.64, "mean_states_per_eV_per_atom_in_ranges_from_the_fermi_level": {"−1.5 to 0 eV": 0.55, "−0.3 to 0 eV": 0.63, "0 to 0.3 eV": 0.68, "0 to 1.5 eV": 0.66}, "shares_at_the_fermi_level_percent": {"Zr 4d": 59, "Pd 4d": 13, "the rest": 28}, "states_at_the_fermi_level_per_eV_per_atom_of_its_element": {"Zr 4d": 1.12, "Pd 4d": 0.19, "Zn 3d": 0.011}}, "structure": {"cell": {"a": 8.243, "b": 4.673, "c": 8.276, "beta": 101.34}, "sites": [["Zr", "2a", 0, 0, 0], ["Zr", "4i", 0.3728, 0, 0.2666], ["Pd", "4i", 0.0469, 0, 0.3375], ["Pd", "4i", 0.3119, 0, 0.9242], ["Zn", "4i", 0.2717, 0, 0.5983]], "relaxed_in": "r²SCAN", "starting_structure": "a calculated one from the Alexandria database"}, "ground_state": {"method": "r²SCAN", "program": "our DFT code", "energy_above_hull_meV_per_atom": 69, "magnetic_order": "none"}, "notes_on_the_results": {"notes": ["Within 1.5 eV of the Fermi level the density of states, per eV and atom and averaged over about 0.1 eV, is highest (0.76) at +1.30 eV. Within 1.5 eV of the Fermi level it is lowest (0.42) at +0.75 eV."]}, "run_times": {"this_property": ["Our DFT code, r²SCAN single point with density of states (9 atoms, 405 k-points, 2,048-point k-mesh for the density of states): 57 s on 16 vCPUs (Intel Xeon)."]}}